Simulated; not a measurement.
{"formula": "MgMn6(PO4)6", "space_group": "P1", "property": "magnetic ground state among collinear orders", "method": {"name": "r²SCAN+U (U = 1.7 eV on Mn)", "program": "dft", "known_error": "On oxides and halides with a U in our tests, it told rightly whether a magnet has a net moment or is an antiferromagnet in 158 of 184, missed measured ordered moments by 0.3 μB on average, and gave an order to 10 of 11 that really have none. Its competing phases and elements may have used any of our builds. Put on one zero, their energies agreed within 0.13 meV per atom in nine of ten, but about one magnetic run in fifty ended in another state."}, "notes": ["The moments are spins alone, and a site's is that within a sphere whose radius is about 0.4 of its atom's shortest bond.", "A label such as Mn2 counts that element's sites, in the structure's order.", "In our tests on oxides, the gap in r²SCAN with a U missed measured ones by 0.5 eV on average, and was about as often too wide as too narrow."], "caution": "Some of these results are doubtful; see the notes after them.", "structure": {"cell": {"a": 8.54, "b": 8.094, "c": 7.993, "alpha": 107.74, "beta": 103.6, "gamma": 106.38}, "sites": [["Mg", "1a", -0.1055, 0.4932, -0.1214], ["Mn", "1a", 0.0817, 0.7532, 0.5785], ["Mn", "1a", 0.236, 0.8178, 0.2188], ["Mn", "1a", 0.4263, 0.3286, 0.3391], ["Mn", "1a", 0.5317, 0.4371, 0.9236], ["Mn", "1a", 0.7327, 0.0824, 0.9645], ["Mn", "1a", 0.8645, 0.1492, 0.4449], ["P", "1a", 0.0539, 0.4099, 0.248], ["P", "1a", 0.1841, 0.4959, 0.7771], ["P", "1a", 0.3536, 0.0681, 0.98], ["P", "1a", 0.5685, 0.1156, 0.5634], ["P", "1a", 0.7136, 0.669, 0.685], ["P", "1a", 0.8583, 0.7885, 0.2244], ["O", "1a", -0.0306, 0.7544, 0.1025], ["O", "1a", -0.0357, 0.8695, 0.4382], ["O", "1a", 0.1107, 0.6253, 0.3432], ["O", "1a", -0.007, 0.3422, 0.6917], ["O", "1a", 0.1964, 0.6027, 0.9764], ["O", "1a", 0.2095, 0.3549, 0.2688], ["O", "1a", 0.1924, 0.9825, 0.8056], ["O", "1a", 0.2075, 0.6246, 0.672], ["O", "1a", 0.3108, 0.3966, 0.7586], ["O", "1a", 0.3817, 0.9806, 0.4918], ["O", "1a", 0.4367, 0.2889, 1.0474], ["O", "1a", 0.3052, 0.0629, 0.1574], ["O", "1a", 0.6339, 1.2285, 0.779], ["O", "1a", 0.595, 0.2579, 0.4675], ["O", "1a", 0.4896, -0.0145, 0.9675], ["O", "1a", 0.5574, 0.5799, 0.4979], ["O", "1a", 0.6673, 0.5653, 0.8153], ["O", "1a", 0.6925, 0.0167, 0.5163], ["O", "1a", 0.7528, 0.8734, 0.7786], ["O", "1a", 0.7044, 0.6044, 0.1672], ["O", "1a", 0.798, 0.949, 0.205], ["O", "1a", 0.8771, 0.6308, 0.6659], ["O", "1a", 0.9395, 0.3444, 0.0425], ["O", "1a", 0.9305, 0.3178, 0.3352]], "relaxed_in": "r²SCAN+U (U = 1.7 eV on Mn)", "starting_structure": "a calculated one from the Materials Project"}, "values": {"magnetic_order": "ferromagnetic", "kind_of_order_is_decided_in_this_method": false, "net_moment_μB_per_formula_unit": 26.0, "magnetisation_T": 0.64, "site_moments_μB": {"Mn2": 4.08, "Mn5": 4.03, "Mn4": 3.3, "Mn6": 3.29, "Mn1": 3.34, "Mn3": 3.32, "O13": 0.05, "O22": 0.03}, "list_of_orders": [{"order": "spins opposed in none of the Mn1–Mn2 pairs at 3.55 Å, none of the Mn5–Mn6 pairs at 3.56 Å, none of the Mn4–Mn5 pairs at 3.79 Å, none of the Mn3–Mn4 pairs at 3.92 Å and all at 4.30 Å", "energy_meV_per_magnetic_atom": -0.1}, {"order": "parallel spins", "energy_meV_per_magnetic_atom": 0}, {"order": "spins opposed in none of the Mn1–Mn2 pairs at 3.55 Å, all of the Mn5–Mn6 pairs at 3.56 Å, none of the Mn4–Mn5 pairs at 3.79 Å, none of the Mn3–Mn4 pairs at 3.92 Å and none at 4.30 Å", "energy_meV_per_magnetic_atom": 0.9}, {"order": "spins opposed in all of the Mn1–Mn2 pairs at 3.55 Å, all of the Mn5–Mn6 pairs at 3.56 Å, all of the Mn4–Mn5 pairs at 3.79 Å, none of the Mn3–Mn4 pairs at 3.92 Å and all at 4.30 Å", "energy_meV_per_magnetic_atom": 1.5}]}, "ground_state": {"method": "r²SCAN+U", "program": "dft", "energy_above_hull_meV_per_atom": 76}, "notes_on_the_results": {"notes": ["By their coarse meshes of k-points, the list's energies can be several meV off.", "The crystal's relaxation moved far from the starting structure.", "The magnetic order is undecided, since the lowest states are too close to rank with confidence. One of them has opposed spins and no net moment, and the values are for another.", "No state is clearly lower than this one, of those found from 54 collinear starts. The list's distances and energies, per Mn, are from rougher runs with fewer k-points, on the structure relaxed from parallel spins. With the full k-points, and relaxed only where that promised a gain, the best other state lies 0.1 meV per Mn lower. That is so slight that parallel spins are shown by convention. The gap depends on the order: in r²SCAN+U and on the same k-points, another state, with opposed spins and no net moment, has a gap that is 0.07 eV wider. In the rougher runs, an opposed order at +3.2 meV per Mn has a gap in r²SCAN+U that is 0.15 eV wider than parallel spins'. The list leaves out further states, from +1.2 up.", "The electrons with a U may settle in several states, and this is the lowest that a search found in this cell."]}}